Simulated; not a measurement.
{"formula": "CdInAsS", "space_group": "R3m", "property": "point defect", "of": {"defect": "As on S's site"}, "method": {"name": "DD-RSH-CAM supercell at one k-point, with the atoms held where r²SCAN+rVV10 left them after a search in PBEsol, and corrected for its size", "program": "VASP 6.6.1, with our DFT code for the band gap and the permittivities, our DFT code for the step to the valence-band top, and pydefect 0.10.1 for the correction", "known_error": "This sort of defect wasn't checked systematically, but donors' levels deeper than 0.1 eV were 0.4 eV from measured ones on average, and anion vacancies' 0.2 eV. Any check of this hybrid's levels against measurement, here or in the notes, used r²SCAN's step from the supercell's highest filled level to the valence-band top. None was repeated with the hybrid's own step, which is used here. That step is calculated in our DFT code, and is taken to be the same in VASP."}, "notes": ["Charges from +1 to −1 were calculated, in a supercell of 48 atoms whose images lie 11.2 Å apart. There, at one mean-value k-point, away from Γ, VASP relaxed ten defect structures with PBEsol, and then, with r²SCAN+rVV10, the best at each charge that the defect held. A relaxation stops, often at its first step in the second functional, once it is predicted to gain under 4 meV more in the first or 8 meV in the second, and that gain is counted. One that runs out of steps may have up to 50 meV left. The size correction (after Kumagai and Oba) uses a static permittivity of 11.4 to 12.4 by axis.", "Only the nearest neighbours are listed, so longer bonds may be left out."], "caution": "Some of these results are doubtful; see the notes after them.", "values": {"host_band_gap_eV": 1.09, "stable_charges": [0, -1], "transition_levels": [{"charges": "0/-1", "above_valence_band_eV": null, "below_conduction_band_eV": null}]}, "structure": {"cell": {"a": 4.232, "c": 20.628}, "sites": [["Cd", "3a", 0, 0, 0], ["In", "3a", 0, 0, 0.4981], ["As", "3a", 0, 0, 0.8733], ["S", "3a", 0, 0, 0.3753]], "relaxed_in": "r²SCAN+rVV10", "starting_structure": "a calculated one, made by putting other elements into a structure from the Materials Project or the Crystallography Open Database and relaxing it with the learned potential PET-OMat"}, "ground_state": {"method": "r²SCAN+rVV10", "program": "our DFT code", "energy_above_hull_meV_per_atom": 20, "magnetic_order": "none"}, "notes_on_the_results": {"notes": ["VASP then ran DD-RSH-CAM on two of the defect's structures and on the perfect cell, with the atoms held. Those are the states that were stable in r²SCAN or might become so, and the hybrid hasn't tested any other charge. The valence-band top is the perfect cell's highest level, moved by DD-RSH-CAM's own step from its k-point to the true top, and the gap of 1.1 eV is DD-RSH-CAM's by our DFT code. The step from the perfect cell's highest filled level to the valence-band top is 0.34 eV, by two DD-RSH-CAM runs in our DFT code on r²SCAN+rVV10's structures: the perfect supercell at its one k-point, and the crystal's own cell on a k-mesh. Having only one k-point shifts that level, usually downwards through the exact exchange, and counting the step from it cancels that error. DD-RSH-CAM's share of exact exchange falls from 100% at short range to 12% at long range, which is the inverse of the crystal's electronic permittivity, and is half way between at 0.4 Å.", "A carrier is widely spread in the hybrid. In so small a cell its exchange with itself and the size correction then make its level too deep, so that isn't settled. In our tests such acceptors came out 0.15 to 0.35 eV deeper than measured.", "As the Fermi level rises through the gap, the defect's charge goes from 0 to −1. (0/−1) isn't settled, and came out 0.16 eV above the valence-band top and 0.93 eV below the conduction-band bottom. No positive state was found to be stable in the gap.", "Counting from the valence-band top, the study from r²SCAN+rVV10's energies, in HSE06's gap of 0.9 eV, has (0/−1) shallow, about 0.036 eV from the valence-band top by a hydrogen-like model.", "At a charge of −1, it has 1 In at 2.54 Å and 3 Cd at 2.58 Å, where S had 1 In at 2.53 Å and 3 Cd at 2.59 Å. At a charge of 0, with one unpaired electron and 38% of the atoms' spin on three As, it has 1 In at 2.56 Å and 3 Cd at 2.58 Å, where S had 1 In at 2.53 Å and 3 Cd at 2.59 Å.", "At a charge of 0 a carrier has a wide orbital, which in so small a cell gains up to 0.20 eV too much by exchange with itself, so it may be bound that much less.", "The remaining notes are on the crystal's structure and ground state.", "At its size, the gap in r²SCAN+rVV10 is typically 20 to 40% too narrow, by our tests, and can be under half the real one."]}, "run_times": {"this_property": ["Our DFT code, r²SCAN DFPT permittivity and Born charges with their ground state (4 atoms, 392 k-points, further k-points of its own for the field's response): 1.8 min on 4 vCPUs (Intel Xeon 6975P-C).", "Our DFT code, RPA@r²SCAN dielectric matrix at one q-point with its ground state (4 atoms, 4 k-points, 957 empty bands, 150 eV screening cutoff): 7 s on 16 vCPUs (AMD EPYC).", "Our DFT code, DD-RSH-CAM single point (4 atoms, 196 k-points): 33 s on 16 vCPUs (Intel Xeon).", "Our DFT code, DD-RSH-CAM's screened stand-in single point with band energies (4 atoms, 196 k-points, bands at 1 k-point): 58 s on 16 vCPUs (AMD EPYC).", "Our DFT code, r²SCAN single point, 2 runs (4 atoms): 3 s (108 k-points) and 4 s (392 k-points) on 4 vCPUs.", "Our DFT code, r²SCAN single point with band energies, 4 runs (4 atoms, 242 k-points): from 5 s (bands at 19 k-points) to 9 s (bands at 150 k-points) on 4 vCPUs (Intel Xeon), summing to 28 s.", "Our DFT code, HSE06 single point with band energies (4 atoms, 196 k-points, bands at 1 k-point): 35 s on 16 vCPUs (AMD EPYC).", "Our DFT code, r²SCAN single point with band energies (4 atoms, 196 k-points, bands at 4 k-points): 7 s on 4 vCPUs (AMD EPYC).", "Our DFT code, r²SCAN DFPT Γ-point phonons, permittivity and Born charges with their ground state (4 atoms, 392 k-points, further k-points of its own for the field's response): 40 s on 16 vCPUs (AMD EPYC).", "pydefect, finite-size charge corrections, 10 runs: 2 to 3 s each on 4 vCPUs (AMD EPYC), summing to 22 s.", "Our DFT code, DD-RSH-CAM single point of the perfect supercell for the step to the valence-band top (48 atoms, 1 k-point): 14 s on 16 vCPUs (Intel Xeon).", "Our DFT code, DD-RSH-CAM single point with band edges for the step to the valence-band top (4 atoms, 196 k-points): 9 s on 16 vCPUs (Intel Xeon).", "Its runs, timed or not, include those on the perfect crystal, and the semilocal search for the defect's structures."]}}